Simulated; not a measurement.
{"formula": "Rb2TlNpS4", "space_group": "P2/m", "property": "relaxed structure and formation energy", "method": {"name": "r²SCAN+rVV10", "program": "dft", "known_error": "On compounds of Pa to Cm in our tests, with or without rVV10, it missed over 50 measured formation enthalpies by 0.07 to 0.08 eV per atom and 147 volumes by 2.2% on average."}, "notes": ["A learned potential took the relaxation's first steps, and DFT finished it. No distortion of lower symmetry was looked for, except any that an order of spins or orbitals brings, so the crystal may be unstable against one.", "The values with spin–orbit coupling rest on a further run, with no atom moved and the spins started along c. All the others leave it out. With Pa to Cm we haven't tested the coupling's effect on the formation energy against measurement, and it can differ much between functionals and between programs.", "The hull is built from a list of measured and predicted phases of these elements, in the same method. Most of those were relaxed by a learned potential and then loosely by DFT, which in a few left the potential's cell as it was.", "In our tests the cohesive energies of Th to Cm missed by up to 1 eV per atom.", "Without spin–orbit coupling, which lowers free atoms of Tl, Pb, Bi and Po, the cohesive energy is too high.", "A label such as Rb1 counts that element's sites, in the structure's order.", "The formation energy is relative to bcc Rb, hcp Tl, α-Np and orthorhombic S₈.", "Our list of phases has no other structure of this formula, so none was compared.", "A partly filled 5f shell has several states in r²SCAN, and a calculation can end in one that is up to 0.1 eV per atom above the lowest, with another gap and another ranking of the magnetic orders.", "The moments on neptunium are the spins alone, without the orbital moment, which opposes the spin and is usually as large or larger. The real moments on neptunium, and their order, may be quite different, or they may vanish.", "Neptunium has no stable isotope, so this crystal is radioactive.", "r²SCAN+rVV10 can choose the wrong magnetic order, or give one to a crystal that really has none."], "values": {"formation_energy_eV_per_atom": -1.327, "energy_above_hull_meV_per_atom": 70, "cohesive_energy_eV_per_atom": 3.98, "band_gap_eV": 0.48, "gap_is_direct": false, "least_direct_gap_eV": 0.61, "density_g_per_cm3": 5.28, "volume_Å3_per_atom": 29.1, "magnetic_order": "antiferromagnetic", "kind_of_order_is_decided_in_this_method": true, "net_moment_μB_per_formula_unit": 0.0, "formation_energy_with_spin_orbit_eV_per_atom": -1.314, "band_gap_with_spin_orbit_eV": 0.53, "dimensions_of_bonding": 3, "is_polar": false, "nearest_neighbours_Å": {"Np–S": 2.54, "Tl–S": 3.03, "Rb–S": 3.21}, "neighbours": {"Rb1": "6 S (4 at 3.42 and 2 at 3.66 Å) [RbS₆ octahedron, angles 75 to 105°]", "Rb2": "6 S (2 at 3.21 and 4 at 3.22 Å)", "Tl": "6 S (4 at 3.03 and 2 at 3.06 Å) [TlS₆ octahedron, angles 75 to 105°]", "Np": "6 S (2 at 2.54 and 4 at 2.75 Å) [NpS₆ octahedron, angles 82 to 98°]", "S1": "1 Np at 2.54 Å, 2 Tl at 3.03 Å and 3 Rb (2 at 3.22 and 1 at 3.66 Å)", "S2": "2 Np at 2.75 Å (98° apart), 1 Tl at 3.06 Å and 3 Rb (1 at 3.21 and 2 at 3.42 Å)"}, "lowest_mixture_of_other_formulas": [{"formula": "Rb2NpS3", "space_group": "C2/m", "share_of_atoms": 0.571, "formation_energy_eV_per_atom": -1.73, "structure_is_from": "Alexandria"}, {"formula": "RbTlS2", "space_group": "C2/c", "share_of_atoms": 0.214, "formation_energy_eV_per_atom": -0.799, "structure_is_from": "the Materials Project"}, {"formula": "Tl4NpS4", "space_group": "C2/m", "share_of_atoms": 0.161, "formation_energy_eV_per_atom": -0.96, "structure_is_from": "Alexandria"}, {"formula": "RbNp2S6", "space_group": "Immm", "share_of_atoms": 0.054, "formation_energy_eV_per_atom": -1.56, "structure_is_from": "OQMD"}], "energy_above_that_mixture_meV_per_atom": 70}, "structure": {"cell": {"a": 7.55, "b": 4.146, "c": 7.806, "beta": 107.72}, "sites": [["Rb", "1a", 0, 0, 0], ["Rb", "1e", 0.5, 0.5, 0], ["Tl", "1f", 0, 0.5, 0.5], ["Np", "1g", 0.5, 0, 0.5], ["S", "2m", 0.2825, 0, 0.6931], ["S", "2n", 0.2958, 0.5, 0.3054]], "relaxed_in": "r²SCAN+rVV10", "before_relaxation": {"source": "a calculated one from the Alexandria database", "space_group": "P2/m", "cell": {"a": 7.77, "b": 4.178, "c": 7.891, "beta": 108.23}, "sites": [["Rb", "1a", 0, 0, 0], ["Rb", "1e", 0.5, 0.5, 0], ["Tl", "1f", 0, 0.5, 0.5], ["Np", "1g", 0.5, 0, 0.5], ["S", "2m", 0.2926, 0, 0.6912], ["S", "2n", 0.3039, 0.5, 0.3102]]}}, "notes_on_the_results": {"notes": ["Through its 6 S, Tl shares edges with 2 Tl and 4 Np. Through its 6 S, Np shares edges with 4 Tl and 2 Np. That count leaves out Rb.", "Its gap is called direct or indirect in the zone of the magnetic cell, which is twice as large as the crystal's primitive cell and folds its bands. r²SCAN puts the filled 5f levels of neptunium too high and the empty ones too low, so the real gap may be much wider than r²SCAN's.", "Spin–orbit coupling changes the gap by at most a third, and on average narrows the direct gaps by under a third of the least one, so the bands are taken not to be inverted by it."]}, "run_times": {"relaxation_and_ground_state": ["The learned potential PET-OMat, first guess at the structure, which DFT may not use (8 atoms): 10 s on 4 vCPUs (AMD EPYC).", "r²SCAN+rVV10 single point, 5 runs (8 atoms): from 34 s (36 k-points, spin-polarised) to 86 s (96 k-points, spin-polarised, light settings) on 4 vCPUs, summing to 4.8 min.", "r²SCAN+rVV10 single point, 8 runs (spin-polarised): from 17 s (16 atoms, 48 k-points, light settings) to 49 s (8 atoms, 192 k-points) on 16 vCPUs, summing to 3.7 min.", "r²SCAN+rVV10 relaxation, 4 runs (spin-polarised): from 74 s (8 atoms, 168 k-points, 2 steps) to 4.1 min (16 atoms, 48 k-points, 8 steps) on 16 vCPUs (Intel Xeon), summing to 9.7 min.", "r²SCAN+rVV10 single point with band energies, 4 runs (16 atoms, spin-polarised): from 72 s (30 k-points, bands at 12 k-points) to 2.6 min (84 k-points, bands at 27 k-points) on 16 vCPUs (Intel Xeon), summing to 7.5 min.", "r²SCAN+rVV10+SOC single point with band energies, 2 runs (16 atoms, 30 k-points): 2.2 min (bands at 12 k-points) and 11 min (with a search for the band edges over many further k-points) on 16 vCPUs (AMD EPYC).", "Together these used 9.4 vCPU-hours."]}}